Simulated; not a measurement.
{"formula": "CaPdSi2", "space_group": "Cmcm", "property": "relaxed structure and formation energy", "method": {"name": "r²SCAN", "program": "dft", "known_error": "On alloys and other crystals with few anions or none in our tests, it missed measured formation enthalpies by 0.05 eV per atom and volumes by 1.5% on average. Its competing phases and elements may have used any of our builds. Put on one zero, their energies agreed within 0.13 meV per atom in nine of ten, but about one magnetic run in fifty ended in another state."}, "notes": ["A learned potential took the relaxation's first steps, and DFT finished it. No distortion of lower symmetry was looked for, except any that an order of spins or orbitals brings, so the crystal may be unstable against one.", "The hull is built from a list of measured and predicted phases of these elements, in the same method. Most of those were relaxed by a learned potential and then loosely by DFT, which in a few left the potential's cell as it was.", "In our tests the cohesive energies of 22 transition metals missed by 0.4 eV per atom on average, and a compound carries its elements' errors in proportion.", "The states at the Fermi level are averaged over about 0.1 eV.", "A label such as Si1 counts that element's sites, in the structure's order.", "The formation energy is relative to fcc Ca, fcc Pd (ferromagnetic in r²SCAN, unlike the real metal; the moments lower that metal by about 10 meV per Pd atom) and diamond Si."], "caution": "Some of these results are doubtful; see the notes after them.", "values": {"formation_energy_eV_per_atom": -0.663, "energy_above_hull_meV_per_atom": 43, "cohesive_energy_eV_per_atom": 4.54, "band_gap_eV": 0.0, "states_at_fermi_level_per_eV_per_atom": 0.33, "unenhanced_sommerfeld_coefficient_mJ_per_K2_per_mol_of_atoms": 0.77, "density_g_per_cm3": 4.54, "volume_Å3_per_atom": 18.53, "magnetic_order": "none", "dimensions_of_bonding": 3, "is_polar": false, "nearest_neighbours_Å": {"Si–Si": 2.38, "Pd–Si": 2.43, "Ca–Si": 3.12}, "neighbours": {"Ca": "10 Si at 3.12 to 3.38 Å and 4 Pd at 3.14 Å", "Pd": "5 Si (3 at 2.43 and 2 at 2.49 Å) and 4 Ca at 3.14 Å", "Si1": "2 Si at 2.38 Å, 1 Pd at 2.43 Å and 6 Ca (4 at 3.12 and 2 at 3.28 Å)", "Si2": "4 Pd (2 at 2.43 and 2 at 2.49 Å), 4 Si at 2.89 Å and 4 Ca (2 at 3.24 and 2 at 3.38 Å) [distorted cuboctahedron]"}, "shortest_distances_of_other_pairs_Å": {"Ca–Ca": 3.95, "Pd–Pd": 3.95}, "lowest_mixture_of_other_formulas": [{"formula": "Ca2PdSi3", "space_group": "P6/mmm", "share_of_atoms": 0.5, "formation_energy_eV_per_atom": -0.733, "structure_is_by_analogy": true}, {"formula": "CaPd2Si2", "space_group": "I4/mmm", "share_of_atoms": 0.417, "formation_energy_eV_per_atom": -0.815, "structure_is_from": "the Materials Project"}, {"formula": "Si", "share_of_atoms": 0.083}], "energy_above_that_mixture_meV_per_atom": 43}, "structure": {"cell": {"a": 4.203, "b": 17.863, "c": 3.949}, "sites": [["Ca", "4c", 0, 0.1041, 0.25], ["Pd", "4c", 0, 0.3268, 0.25], ["Si", "4c", 0, 0.4628, 0.25], ["Si", "4c", 0, 0.7524, 0.25]], "relaxed_in": "r²SCAN", "before_relaxation": {"source": "a calculated one from the Open Quantum Materials Database", "space_group": "Cmcm", "cell": {"a": 4.197, "b": 17.925, "c": 3.973}, "sites": [["Ca", "4c", 0, 0.1038, 0.25], ["Pd", "4c", 0, 0.3278, 0.25], ["Si", "4c", 0, 0.4632, 0.25], ["Si", "4c", 0, 0.7522, 0.25]]}}, "notes_on_the_results": {"notes": ["Learned potentials relaxed some other structures of this formula and put them higher, and DFT didn't calculate them, so one may still be lower.", "The relaxed crystal is itself among the listed phases, one from OQMD.", "No lower state came from starting with parallel or opposed spins."]}, "run_times": {"relaxation_and_ground_state": ["The learned potential PET-MAD, first guess at the structure, which DFT may not use (8 atoms): 16 s on 4 vCPUs (AMD EPYC).", "r²SCAN single point, 9 runs (8 atoms): from 8 s (64 k-points, spin-polarised) to 20 s (280 k-points, spin-polarised, light settings) on 4 vCPUs (AMD EPYC), summing to 1.9 min.", "r²SCAN single point, 4 runs (16 atoms, spin-polarised, light settings): from 8 s (120 k-points) to 16 s (144 k-points) on 16 vCPUs (AMD EPYC), summing to 47 s.", "r²SCAN relaxation, 2 runs (8 atoms): 9 s (270 k-points, 6 steps) and 13 s (576 k-points, 5 steps) on 16 vCPUs (AMD EPYC).", "r²SCAN single point with band energies (8 atoms, 320 k-points, bands at 258 k-points): 10 s on 16 vCPUs (AMD EPYC).", "Together these used 30 vCPU-minutes."]}}